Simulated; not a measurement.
{"formula": "RbBiSiS4", "space_group": "P2_1/c", "property": "orbital make-up of the electronic states", "method": {"name": "r²SCAN+rVV10, with Löwdin's projections of the states", "program": "our DFT code", "known_error": "In our tests on 61 crystals, our DFT code and VASP agreed within 0.05 eV on a centre and 1 point on a share nine times in ten, but another choice of orbitals often changes a share by 10 to 60% of itself, and typically moves a centre by 0.1 eV, or by 0.3 for an early metal's d and 0.7 for a metal's p."}, "notes": ["Our DFT code projects the states on free atoms' orbitals, made orthogonal by Löwdin's method, and our own script averages over energy, so counts and shares are approximate.", "A shell's centre is the mean energy of the middle 80% of its filled states, over all its element's atoms, and its marks are the means around their 10% and 90% points. Its count includes its share of the bonds, so a formally empty shell has one too.", "Energies are from the valence-band top, and states are counted down to −17 eV. A shell may have gaps between its marks, so its centre is a mean and needn't be a level. Weight in a distant band can pull a mark far out, and the centre too.", "The shares of the highest filled and the lowest empty state are means over any states that are degenerate with them. Those within 0.3 eV can differ, since a flatter band nearby can outweigh that state.", "The rest of the states lies in shells that aren't named, such as most elements' outer s, or in no orbital, as between the atoms. Most metals' empty p shells aren't projected on, so their neighbours' counts and shares take in part of that weight.", "These states are calculated without spin–orbit coupling, which would split Bi 6p and Rb 4p.", "The remaining notes are on the crystal's structure and ground state.", "Without spin–orbit coupling, the gap in r²SCAN+rVV10 of a compound of Pb, Bi or Po can be far wider than the real one, as it is in PbTe and Bi₂Te₃.", "With spin–orbit coupling a gap in r²SCAN+rVV10 is usually too narrow, so it needn't be nearer the real one than the gap without."], "structure": {"cell": {"a": 6.47, "b": 6.731, "c": 17.745, "beta": 108.33}, "sites": [["Rb", "4e", 0.219, 0.2534, 0.4655], ["Bi", "4e", 0.2617, 0.2051, 0.2226], ["Si", "4e", 0.2971, 0.7304, 0.8412], ["S", "4e", 0.0944, 0.7555, 0.414], ["S", "4e", 0.0978, 0.685, 0.7205], ["S", "4e", 0.4775, 0.5065, 0.1351], ["S", "4e", 0.4914, 0.509, 0.3557]], "relaxed_in": "r²SCAN+rVV10", "starting_structure": "a measured one from the Crystallography Open Database"}, "values": {"filled_shells": {"Rb 4p": {"electrons_per_atom": 6.0, "centre_eV": -9.94, "lower_mark_eV": -10.0, "upper_mark_eV": -9.8}, "Bi 6s": {"electrons_per_atom": 2.0, "centre_eV": -9.49, "lower_mark_eV": -13.1, "upper_mark_eV": -2.8}, "Bi 6p": {"electrons_per_atom": 2.1, "centre_eV": null, "lower_mark_eV": null, "upper_mark_eV": -1.6}, "Si 3p": {"electrons_per_atom": 2.2, "centre_eV": null, "lower_mark_eV": null, "upper_mark_eV": -2.5}, "S 3p": {"electrons_per_atom": 4.7, "centre_eV": -1.92, "lower_mark_eV": -4.9, "upper_mark_eV": -0.4}}, "shares_within_0.3_eV_of_the_valence_band_top_percent": {"S 3p": 91, "Bi 6s": 5, "Bi 6p": 1, "the rest": 3}, "shares_within_0.3_eV_of_the_conduction_band_bottom_percent": {"Bi 6p": 56, "S 3p": 24, "Si 3p": 2, "the rest": 18}, "shares_of_the_highest_filled_state_percent": {"S 3p": 89, "Bi 6s": 7, "Bi 6p": 1, "Si 3p": 1, "the rest": 2}, "shares_of_the_lowest_empty_state_percent": {"Bi 6p": 54, "S 3p": 22, "Si 3p": 3, "the rest": 22}}, "ground_state": {"method": "r²SCAN+rVV10", "program": "our DFT code", "energy_above_hull_meV_per_atom": 0, "magnetic_order": "none"}, "notes_on_the_results": {"notes": ["Part of Bi 6p lies far down, among the s bands, which pull its lower mark down to −11.0 eV, and can pull its centre too, which comes out at −3.69 eV, so neither is given as a value.", "Part of Si 3p lies far down, among the s bands, which pull its lower mark down to −12.5 eV, and can pull its centre too, which comes out at −6.70 eV, so neither is given as a value.", "The highest energy at which Rb 4p holds most of the states is −9.79 eV, with no empty range between that and the next filled states."]}, "run_times": {"this_property": ["Our DFT code, r²SCAN+rVV10 single point with density of states (28 atoms, 48 k-points, 324-point k-mesh for the density of states): 1.7 min on 16 vCPUs (AMD EPYC)."]}}